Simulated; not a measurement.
{"formula": "YAl3(BO3)4", "space_group": "R32", "property": "point defect", "of": {"defect": "N on O's site", "site": ["O", "9e", 0.4087, 0, 0.5]}, "method": {"name": "HSE06 supercell at one k-point, with the atoms held where r²SCAN left them after a search in PBEsol, and corrected for its size", "program": "VASP 6.6.1, with our DFT code for the band gap and the permittivities, and pydefect 0.10.1 for the correction", "known_error": "Only two deep acceptors' levels were checked, which were 0.06 and 0.13 eV deeper than measured."}, "notes": ["Only the nearest neighbours are listed, so longer bonds may be left out.", "The remaining notes are on the crystal's structure and ground state.", "The gap in r²SCAN is typically 20 to 30% too narrow, by our tests."], "caution": "Some of these results are doubtful; see the notes after them.", "structure": {"cell": {"a": 9.286, "c": 7.225}, "sites": [["Y", "3a", 0, 0, 0], ["Al", "9d", 0.4442, 0, 0], ["B", "3b", 0, 0, 0.5], ["B", "9e", 0.557, 0, 0.5], ["O", "9e", 0.1488, 0, 0.5], ["O", "9e", 0.4087, 0, 0.5], ["O", "18f", 0.0331, 0.816, 0.1881]], "relaxed_in": "r²SCAN", "starting_structure": "a calculated one from the Materials Project"}, "values": {"host_band_gap_eV": 7.37, "stable_charges": [0, -1], "further_charges_may_be_stable": true, "transition_levels": [{"charges": "0/-1", "above_valence_band_eV": 2.73, "below_conduction_band_eV": 4.64}]}, "ground_state": {"method": "r²SCAN", "program": "our DFT code", "energy_above_hull_meV_per_atom": 0, "magnetic_order": "none"}, "notes_on_the_results": {"notes": ["Charges from +1 to −1 were calculated, in a supercell of 120 atoms whose images lie 11.0 Å apart. There, at one mean-value k-point, away from Γ, VASP relaxed eleven defect structures with PBEsol, and then, with r²SCAN, the best at each charge that the defect held. A relaxation stops, often at its first step in the second functional, once it is predicted to gain under 4 meV more in the first or 8 meV in the second, and that gain is counted. One that runs out of steps may have up to 50 meV left. The size correction (after Kumagai and Oba) uses a static permittivity of 9.8 to 10.9 by axis. Of three sites it is on the one that is lowest at a charge of −1, by 0.17 and 0.49 eV in PBEsol. Its other charges were started only there, and on another site its levels may differ.", "VASP then ran HSE06 on three of the defect's structures and on the perfect cell, with the atoms held. Those are the states that were stable in r²SCAN or might become so, and the hybrid hasn't tested any other charge. The valence-band top is the perfect cell's highest level, moved by r²SCAN's step from its k-point to the true top, and the gap of 7.4 eV is HSE06's by our DFT code.", "The study in r²SCAN has these doubts. At a charge of +1, but for the move of the valence-band top to HSE06's, holes are bound hardly more deeply than in the perfect crystal, if at all, and may lie on the host. So that charge isn't counted. Whether a charge more positive than 0 is stable isn't known, since that turns on an energy that this method can't give. The hybrid ran only on its structures, so a level beside a charge of +1 isn't settled here either.", "As the Fermi level rises through the gap, the defect's charge goes from 0 to −1. (0/−1) lies 2.73 eV above the valence-band top and 4.64 eV below the conduction-band bottom. No positive state was found to be stable in the gap (though the crossing (+1/0) lies only 0.03 eV inside the valence band).", "Counting from the valence-band top, the study from r²SCAN's energies, in the same gap, has (+1/0) at 0.50 eV; (0/−1) at 2.86 eV. Not all of that study's levels are settled.", "At a charge of −1, it has 1 B at 1.38 Å and 2 Al at 1.89 Å, where O had 1 B at 1.38 Å and 2 Al at 1.93 Å. At a charge of 0, with one unpaired electron and 77% of the atoms' spin on one N, it has 1 B at 1.42 Å and 2 Al at 1.96 Å, where O had 1 B at 1.38 Å and 2 Al at 1.93 Å.", "At a charge of +1, HSE06 leaves a force of 1.1 eV/Å, net of any in the perfect cell, on an atom of a localised state that misses being stable by 0.03 eV, so that state might gain up to some tenths of an eV by relaxing.", "HSE06 often makes so wide a gap too narrow, by a few tenths of an eV or, in the widest, by over 2 eV, so levels may lie further from one edge or both than is given, and one just inside the true gap may be missed."]}, "run_times": {"this_property": ["Our DFT code, r²SCAN single point (20 atoms, 4×4×4 k-mesh): 9 s on 4 vCPUs (AMD EPYC).", "Our DFT code, HSE06 single point with band energies (20 atoms, 28 k-points, bands at 4 k-points): 42 s on 16 vCPUs (AMD EPYC).", "Our DFT code, r²SCAN single point with band energies (20 atoms, 100 k-points, bands at 4 k-points): 10 s on 4 vCPUs (AMD EPYC).", "Our DFT code, r²SCAN DFPT Γ-point phonons, permittivity and Born charges with their ground state (20 atoms, 4×4×4 k-mesh, further k-points of its own for the field's response): 20 s on 16 vCPUs (AMD EPYC).", "pydefect, finite-size charge corrections, 12 runs: 2 to 3 s each on 4 vCPUs, summing to 29 s.", "Its runs, timed or not, include those on the perfect crystal, and the semilocal search for the defect's structures."]}}